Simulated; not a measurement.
{"material": "amorphous Hf₀.₈Al₀.₂O₁.₉ on Ge", "family": "amorphous insulators on silicon, germanium and other cubic channels", "design": {"channel": "Ge", "host": "Hf", "guest": "Al", "share": 0.2, "nitrogen": 0}, "what": "one cell of amorphous Hf₀.₈Al₀.₂O₁.₉", "formula": "Al8Hf32O76", "method": "Quenched from the melt with the learned potential PET-MAD, which also gave the vibrations, and relaxed with its cell in r²SCAN (our DFT code). The gap with vibrations is from one snapshot, so its difference from the gap at rest is noisy. A gap is at Γ. It passes over one filled level for every 20 anions, and up to as many empty ones that are spread over fewer than ten atoms. The optical permittivity is from r²SCAN in VASP.", "check_against_measurements": {"summary": "This method failed its check, against internal photoemission from one group on 12 channels and photoemission from seven groups on silicon. Between channels, a change in the insulator's conduction edge over the channel's valence edge was 0.68 eV off (root mean square), where 0.5 was allowed and predicting no change gives 0.70. A change of insulator was 0.69 eV off for electrons, against 0.64, and 0.87 for holes, against 0.92. Without silica, both were about twice as far off as predicting no change. Against internal photoemission, the conduction edges of insulators other than silica lay 0.5 eV too low on silicon, on average, and 0.5 eV too high on germanium. Barriers for holes were 0.7 eV too high on average, and Al₂O₃'s and HfO₂'s on silicon 0.9 to 2.3 eV too high. Nine of the alloy channels weren't compared, SiGe among them. The channel's gap, which the barrier for electrons subtracts, is unchecked, as are the density, the permittivity and the bonds.", "properties": {}}, "caveats": ["By our own rule, a cell is partly crystallised if its cations' strongest Bragg peak is over half a perfect crystal's. Glassy ones have 0.15 to 0.4 of it, and some lie between.", "The hybrid's gaps of these glasses can miss those of real films by about 2 eV either way. Silica's is 9.9 eV against a measured 8.9 (Afanas'ev and Stesmans, 2000)."], "quench_ps": 13.8, "partly_crystallised": false, "density_g_cm3": 7.901, "optical_permittivity_zz": 3.851, "gap_ev": {"r2scan": 4.499, "hse06": 5.578, "dielectric_dependent_pbe0": 6.429, "dielectric_dependent_pbe0_with_vibrations": 6.259}, "cations": {"Al": {"anions_around": 4.5, "median_bond_angstrom": 1.789}, "Hf": {"anions_around": 6.281, "median_bond_angstrom": 2.099}}, "largest_force_left_ev_angstrom": 0.024, "structure_from_learned_potential": {"lattice_angstrom": [[11.47, 0.0, 0.0], [0.0, 11.47, 0.0], [0.0, 0.0, 11.47]], "sites_fractional": [["O", 0.2892, 0.624, 0.2348], ["O", 0.5153, 0.3453, 0.5425], ["O", 0.3064, 0.5273, 0.4312], ["O", 0.6963, 0.218, 0.5974], ["Hf", 0.4839, 0.9144, 0.4589], ["O", 0.2959, 0.237, 0.6405], ["O", 0.2315, 0.4608, 0.6869], ["Hf", 0.0032, 0.4035, 0.1648], ["Hf", 0.2566, 0.707, 0.3943], ["Hf", 0.1394, 0.6131, 0.6996], ["O", 0.7586, 0.145, 0.363], ["Al", 0.1085, 0.8515, 0.0215], ["Hf", 0.1255, 0.2603, 0.3577], ["O", 0.1311, 0.851, 0.424], ["Hf", 0.0156, 0.9742, 0.5094], ["O", 0.1247, 0.6473, 0.5233], ["Hf", 0.6658, 0.753, 0.3009], ["Hf", 0.8447, 0.0196, 0.9943], ["Hf", 0.6102, 0.3414, 0.7023], ["Hf", 0.7146, 0.7005, 0.8864], ["O", 0.9945, 0.6977, 0.2938], ["O", 0.3523, 0.3878, 0.1053], ["O", 0.0365, 0.1404, 0.982], ["O", 0.2487, 0.7439, 0.7351], ["Hf", 0.9663, 0.7073, 0.4623], ["Hf", 0.2812, 0.071, 0.5852], ["O", 0.3185, 0.2859, 0.3564], ["O", 0.859, 0.3127, 0.1051], ["O", 0.5306, 0.7148, 0.2061], ["O", 0.8595, 0.0311, 0.5702], ["O", 0.7827, 0.5356, 0.8727], ["Al", 0.0579, 0.2891, 0.9372], ["O", 0.7228, 0.3485, 0.3146], ["O", 0.5093, 0.1332, 0.4092], ["O", 0.9524, 0.3947, 0.9062], ["O", 0.2811, 0.1179, 0.0015], ["Hf", 0.7756, 0.3557, 0.9401], ["Hf", 0.9085, 0.731, 0.1474], ["O", 0.4119, 0.7505, 0.464], ["O", 0.2837, 0.0439, 0.7727], ["O", 0.4954, 0.2052, 0.1704], ["O", 0.7478, 0.7334, 0.7218], ["O", 0.9718, 0.9925, 0.3394], ["O", 0.6888, 0.0028, 0.7056], ["O", 0.3768, 0.3642, 0.8868], ["Hf", 0.5632, 0.6337, 0.5579], ["O", 0.6045, 0.3567, 0.8789], ["O", 0.955, 0.8994, 0.0535], ["O", 0.9888, 0.1931, 0.6943], ["O", 0.3655, 0.606, 0.0167], ["O", 0.145, 0.1044, 0.4522], ["O", 0.6505, 0.4129, 0.0829], ["Hf", 0.9776, 0.5866, 0.9337], ["Hf", 0.079, 0.0652, 0.8028], ["O", 0.7884, 0.1806, 0.9003], ["O", 0.4964, 0.439, 0.2821], ["Hf", 0.1089, 0.327, 0.6661], ["O", 0.7079, 0.9252, 0.9527], ["O", 0.4483, 0.9955, 0.6116], ["O", 0.7873, 0.343, 0.743], ["O", 0.1438, 0.5518, 0.8765], ["Al", 0.5402, 0.0305, 0.7299], ["Hf", 0.8181, 0.145, 0.7179], ["O", 0.1279, 0.0001, 0.6442], ["Al", 0.5593, 0.8928, 0.9628], ["O", 0.1438, 0.4176, 0.2696], ["O", 0.4689, 0.9328, 0.0773], ["O", 0.8162, 0.0912, 0.1591], ["O", 0.3239, 0.9841, 0.4372], ["O", 0.1397, 0.1544, 0.2201], ["O", 0.2753, 0.8167, 0.9957], ["O", 0.1607, 0.247, 0.8287], ["O", 0.5073, 0.1828, 0.7436], ["O", 0.9576, 0.2897, 0.3024], ["Hf", 0.6528, 0.4885, 0.2441], ["Hf", 0.3447, 0.4115, 0.554], ["Hf", 0.8419, 0.5278, 0.6881], ["Hf", 0.8024, 0.9837, 0.3092], ["O", 0.1507, 0.9534, 0.1303], ["O", 0.9348, 0.545, 0.1063], ["Al", 0.1517, 0.0981, 0.0812], ["Hf", 0.3538, 0.1945, 0.8423], ["O", 0.4824, 0.1622, 0.9639], ["Al", 0.4133, 0.1776, 0.2989], ["O", 0.913, 0.0157, 0.8172], ["Hf", 0.2986, 0.8706, 0.8366], ["O", 0.6267, 0.6044, 0.4013], ["O", 0.3434, 0.0622, 0.2291], ["O", 0.9966, 0.4508, 0.6612], ["Al", 0.822, 0.2331, 0.2406], ["Hf", 0.38, 0.7456, 0.1267], ["O", 0.5631, 0.7396, 0.9516], ["Hf", 0.3241, 0.4542, 0.2687], ["O", 0.9524, 0.8286, 0.5932], ["O", 0.1269, 0.9172, 0.8803], ["O", 0.8577, 0.5962, 0.5303], ["O", 0.0645, 0.7061, 0.0406], ["O", 0.6043, 0.8112, 0.5597], ["O", 0.8044, 0.8265, 0.4293], ["O", 0.6156, 0.9235, 0.3449], ["Hf", 0.2738, 0.4776, 0.9696], ["O", 0.4776, 0.9334, 0.8354], ["O", 0.1287, 0.3722, 0.0434], ["O", 0.8535, 0.7166, 0.9761], ["Hf", 0.7722, 0.8696, 0.6085], ["Hf", 0.5026, 0.3241, 0.0345], ["Al", 0.4163, 0.0787, 0.0887], ["O", 0.6606, 0.5121, 0.6506], ["O", 0.7806, 0.8488, 0.1974], ["O", 0.4322, 0.5471, 0.6207], ["Hf", 0.6329, 0.2453, 0.4394], ["O", 0.1548, 0.3462, 0.5054], ["O", 0.9711, 0.6412, 0.7633], ["O", 0.294, 0.8307, 0.2646], ["O", 0.7602, 0.6294, 0.2136], ["Hf", 0.1973, 0.9781, 0.3006]]}, "structure_after_r2scan": {"lattice_angstrom": [[11.408, -0.315, 0.511], [-0.315, 11.313, 0.12], [0.511, 0.12, 11.667]], "sites_fractional": [["O", 0.2524, 0.6544, 0.2618], ["O", 0.5414, 0.3489, 0.5468], ["O", 0.3118, 0.5349, 0.4236], ["O", 0.7043, 0.2148, 0.6107], ["Hf", 0.5101, 0.8827, 0.4928], ["O", 0.3001, 0.2628, 0.587], ["O", 0.2452, 0.4625, 0.6555], ["Hf", 0.9904, 0.3806, 0.1434], ["Hf", 0.2738, 0.7355, 0.4105], ["Hf", 0.1497, 0.6048, 0.6955], ["O", 0.7447, 0.1188, 0.38], ["Al", 0.1018, 0.8494, 0.0117], ["Hf", 0.1115, 0.2602, 0.3396], ["O", 0.1189, 0.86, 0.4184], ["Hf", 0.0324, 0.0031, 0.5121], ["O", 0.13, 0.6628, 0.5283], ["Hf", 0.6182, 0.7406, 0.2812], ["Hf", 0.837, 0.0111, 0.0025], ["Hf", 0.6224, 0.3395, 0.7083], ["Hf", 0.713, 0.6973, 0.9027], ["O", 0.9617, 0.7108, 0.3065], ["O", 0.34, 0.372, 0.1045], ["O", 0.0288, 0.1301, 0.971], ["O", 0.2667, 0.7397, 0.7232], ["Hf", 0.9755, 0.7307, 0.4708], ["Hf", 0.3163, 0.0861, 0.5515], ["O", 0.2933, 0.3094, 0.3324], ["O", 0.8279, 0.3024, 0.1151], ["O", 0.5067, 0.7295, 0.1699], ["O", 0.8866, 0.0592, 0.5963], ["O", 0.7932, 0.5312, 0.8793], ["Al", 0.0508, 0.2795, 0.9032], ["O", 0.687, 0.3148, 0.3259], ["O", 0.4487, 0.1553, 0.4144], ["O", 0.9518, 0.394, 0.9307], ["O", 0.2738, 0.1028, 0.9895], ["Hf", 0.7699, 0.3503, 0.9522], ["Hf", 0.893, 0.7167, 0.155], ["O", 0.4569, 0.7403, 0.4098], ["O", 0.3063, 0.0433, 0.7412], ["O", 0.4994, 0.2109, 0.1667], ["O", 0.7662, 0.7434, 0.7461], ["O", 0.9844, 0.0207, 0.3484], ["O", 0.6969, 0.0097, 0.7292], ["O", 0.3815, 0.3674, 0.8829], ["Hf", 0.64, 0.6267, 0.5609], ["O", 0.6105, 0.3527, 0.8817], ["O", 0.9487, 0.8966, 0.0499], ["O", 0.9915, 0.2232, 0.7632], ["O", 0.3199, 0.5858, 0.0738], ["O", 0.1955, 0.0921, 0.4211], ["O", 0.6458, 0.4145, 0.0796], ["Hf", 0.9785, 0.5862, 0.9399], ["Hf", 0.0764, 0.0572, 0.7986], ["O", 0.7829, 0.1716, 0.9158], ["O", 0.4834, 0.4699, 0.2605], ["Hf", 0.1263, 0.3094, 0.6455], ["O", 0.7029, 0.8997, 0.964], ["O", 0.5172, 0.044, 0.5769], ["O", 0.7997, 0.3406, 0.7509], ["O", 0.1525, 0.5454, 0.8742], ["Al", 0.5504, 0.0435, 0.723], ["Hf", 0.8225, 0.1556, 0.7343], ["O", 0.1331, 0.0768, 0.6318], ["Al", 0.5493, 0.8825, 0.9494], ["O", 0.1262, 0.4197, 0.2484], ["O", 0.4543, 0.9325, 0.0623], ["O", 0.8125, 0.076, 0.1698], ["O", 0.3331, 0.9094, 0.5113], ["O", 0.1221, 0.1563, 0.2034], ["O", 0.2709, 0.8095, 0.9801], ["O", 0.1833, 0.2413, 0.8138], ["O", 0.5062, 0.1895, 0.7454], ["O", 0.939, 0.2822, 0.2897], ["Hf", 0.6491, 0.4667, 0.2457], ["Hf", 0.3821, 0.4393, 0.5382], ["Hf", 0.864, 0.5217, 0.7036], ["Hf", 0.8116, 0.9681, 0.3233], ["O", 0.1426, 0.9488, 0.1187], ["O", 0.9291, 0.5335, 0.118], ["Al", 0.1366, 0.0994, 0.0688], ["Hf", 0.3525, 0.1908, 0.8459], ["O", 0.477, 0.1658, 0.9634], ["Al", 0.3917, 0.2004, 0.2855], ["O", 0.9076, 0.0051, 0.8183], ["Hf", 0.303, 0.8701, 0.8202], ["O", 0.6477, 0.5965, 0.394], ["O", 0.327, 0.0783, 0.2187], ["O", 0.022, 0.4514, 0.6639], ["Al", 0.7994, 0.2172, 0.251], ["Hf", 0.3491, 0.76, 0.1277], ["O", 0.545, 0.7288, 0.9298], ["Hf", 0.3052, 0.4837, 0.2484], ["O", 0.9771, 0.8542, 0.611], ["O", 0.1291, 0.9101, 0.8674], ["O", 0.8508, 0.6162, 0.5542], ["O", 0.0593, 0.7023, 0.0446], ["O", 0.6233, 0.8037, 0.5891], ["O", 0.8314, 0.8562, 0.4661], ["O", 0.6235, 0.9098, 0.3592], ["Hf", 0.2647, 0.4619, 0.9722], ["O", 0.4808, 0.9342, 0.823], ["O", 0.1276, 0.3422, 0.0219], ["O", 0.8535, 0.7084, 0.9848], ["Hf", 0.7988, 0.8864, 0.6416], ["Hf", 0.4964, 0.3281, 0.0331], ["Al", 0.4096, 0.0779, 0.0829], ["O", 0.6813, 0.5092, 0.6786], ["O", 0.7746, 0.835, 0.2182], ["O", 0.4775, 0.5686, 0.6005], ["Hf", 0.6127, 0.2054, 0.4668], ["O", 0.0586, 0.2649, 0.5052], ["O", 0.9857, 0.6408, 0.7701], ["O", 0.3007, 0.8581, 0.2707], ["O", 0.7258, 0.6238, 0.1863], ["Hf", 0.1774, 0.9801, 0.282]]}, "run_times": ["r²SCAN and HSE06 on the channel's crystal in our DFT code (8 atoms): 44 s on 16 vCPUs (Intel Xeon).", "melt, quench and vibrations of the glass with PET-MAD, 6 runs (116 atoms): 1,861 to 2,797 s each on 4 vCPUs (AMD EPYC).", "r²SCAN relaxation of the glass in our DFT code, 6 runs (116 atoms): 190 to 754 s each on 16 vCPUs (AMD EPYC, Intel Xeon).", "levels of the glass in our DFT code, once with HSE06 and twice with dielectric-dependent PBE0, 6 runs (116 atoms): 586 to 992 s each on 16 vCPUs (AMD EPYC, Intel Xeon).", "melt and quench of the insulator on the channel with PET-MAD, 10 runs (220 atoms): 719 to 1,246 s each on 16 vCPUs (AMD EPYC, Intel Xeon).", "r²SCAN relaxation of the stack in our DFT code, 10 runs (220 atoms): 280 to 566 s each on 16 vCPUs (AMD EPYC, Intel Xeon)."]}